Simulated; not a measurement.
{"series": "Wet etching by H₂O₂, as an oxidant, with 6 further water molecules: Si(SiH₃)–SiH₃, with H or OH on the centre", "what_changes": "the number of OH groups on the centre", "about": "These values are gathered from the members' own records, and the series may have further members that aren't given here. A pair of members is compared in the methods that have both. The methods disagree on it if two put it in opposite orders, each by more than any stated margin, and it's otherwise too close to tell if one is within that margin. Signs are counted likewise. A percentage is null where the mean size is within the margin. Agreement between methods doesn't show that they're right.", "quantities": [{"quantity": "the free-energy barrier at 25 °C, in kJ/mol, as the largest rise from the separate reactants, their complex or an intermediate", "methods_and_checks": ["Each cluster is a free molecule, whose name gives the bond that breaks after a dash, or as atoms 1 and 2 of its SMILES, and one step's rate isn't a film's etch rate. The functionals' values are def2-TZVPD single points by PySCF 2.15.1, in SMD water unless another continuum is named, on B3LYP-D4's structures, which a learned potential proposed, and with B3LYP-D4's vibrations. Any CCSD(T) is Psi4 1.11's DLPNO, with MP2's correction to the basis limit and ωB97M-V's solvation. The separate reactants are the cluster alone, and the etchant with its waters, each at 1 mol/L but for water, which is pure. Every method's barrier is along the path whose top is the lowest found by ωB97M-V, though it may start from a minimum beside that path, and every method's highest free energy is on that same path, which needn't be the lowest by the other methods. These calculations missed their check against measurements. ωB97M-V's barriers are 13 kJ/mol (17%) off on average for molecules in water, and order 49 of 53 clearly different pairs rightly, but its differences are about as far off as the measured ones are large. Against films' etch rates it's 27 kJ/mol (30%) off for Si, Ge and their compounds, and 44 (54%) too low for metals' oxides. It orders only 24 of 35 clear pairs of films rightly, and wrongly makes nitride faster than silica in dilute HF, and Ge slower than Si in H₂O₂.", "In our oxidations by peroxides, ωB97M-V is on average 14 kJ/mol (about 12% of the barrier) above CCSD(T) at 100 highest saddles whose O–O is over 1.7 Å, by up to 49, but on average level with it at 292 shorter ones. So a barrier with a long O–O is probably too high, and its choice between two mechanisms with unlike O–O lengths is unreliable.", "The products' complex is the lowest oxidised form that was found, which may lie further steps beyond the last saddle."], "members": [{"member": "SiH₂(SiH₃)–SiH₃", "note": "Oxidation in several steps.", "ωB97M-V": 123.3, "PBE0-D3(BJ)": 107.2, "r²SCAN-D4": 78.3, "LC-ωPBE-D3(BJ)": 144.3, "ωB97M-V in C-PCM": 133.5}, {"member": "Si(SiH₃)(OH)₂–SiH₃", "note": "Oxidation in several steps.", "ωB97M-V": 87.9, "PBE0-D3(BJ)": 74.3, "r²SCAN-D4": 54.5, "LC-ωPBE-D3(BJ)": 110.4, "ωB97M-V in C-PCM": 91.5}], "agreement": {"margin": 4.0, "all methods": {"on_each_member's_sign": {"agree": 2, "disagree": 0}, "on_each_pair's_order": {"agree": 1, "disagree": 0}}, "PBE0-D3(BJ) against ωB97M-V": {"on_each_member's_sign": {"agree": 2, "disagree": 0}, "on_each_pair's_order": {"agree": 1, "disagree": 0}, "mean_difference": -14.9, "mean_absolute_difference_as_percent_of_the_mean_size": 14.1, "mean_absolute_difference_in_changes_between_members_as_percent_of_their_mean_size": 7.1}, "r²SCAN-D4 against ωB97M-V": {"on_each_member's_sign": {"agree": 2, "disagree": 0}, "on_each_pair's_order": {"agree": 1, "disagree": 0}, "mean_difference": -39.2, "mean_absolute_difference_as_percent_of_the_mean_size": 37.1, "mean_absolute_difference_in_changes_between_members_as_percent_of_their_mean_size": 32.8}, "LC-ωPBE-D3(BJ) against ωB97M-V": {"on_each_member's_sign": {"agree": 2, "disagree": 0}, "on_each_pair's_order": {"agree": 1, "disagree": 0}, "mean_difference": 21.8, "mean_absolute_difference_as_percent_of_the_mean_size": 20.6, "mean_absolute_difference_in_changes_between_members_as_percent_of_their_mean_size": 4.2}, "ωB97M-V in C-PCM against ωB97M-V": {"on_each_member's_sign": {"agree": 2, "disagree": 0}, "on_each_pair's_order": {"agree": 1, "disagree": 0}, "mean_difference": 6.9, "mean_absolute_difference_as_percent_of_the_mean_size": 6.5, "mean_absolute_difference_in_changes_between_members_as_percent_of_their_mean_size": 18.6}}}, {"quantity": "the path's highest free energy above the separate reactants at 25 °C, in kJ/mol", "methods_and_checks": ["Each cluster is a free molecule, whose name gives the bond that breaks after a dash, or as atoms 1 and 2 of its SMILES, and one step's rate isn't a film's etch rate. The functionals' values are def2-TZVPD single points by PySCF 2.15.1, in SMD water unless another continuum is named, on B3LYP-D4's structures, which a learned potential proposed, and with B3LYP-D4's vibrations. Any CCSD(T) is Psi4 1.11's DLPNO, with MP2's correction to the basis limit and ωB97M-V's solvation. The separate reactants are the cluster alone, and the etchant with its waters, each at 1 mol/L but for water, which is pure. Every method's barrier is along the path whose top is the lowest found by ωB97M-V, though it may start from a minimum beside that path, and every method's highest free energy is on that same path, which needn't be the lowest by the other methods. These calculations missed their check against measurements. ωB97M-V's barriers are 13 kJ/mol (17%) off on average for molecules in water, and order 49 of 53 clearly different pairs rightly, but its differences are about as far off as the measured ones are large. Against films' etch rates it's 27 kJ/mol (30%) off for Si, Ge and their compounds, and 44 (54%) too low for metals' oxides. It orders only 24 of 35 clear pairs of films rightly, and wrongly makes nitride faster than silica in dilute HF, and Ge slower than Si in H₂O₂.", "In our oxidations by peroxides, ωB97M-V is on average 14 kJ/mol (about 12% of the barrier) above CCSD(T) at 100 highest saddles whose O–O is over 1.7 Å, by up to 49, but on average level with it at 292 shorter ones. So a barrier with a long O–O is probably too high, and its choice between two mechanisms with unlike O–O lengths is unreliable.", "The products' complex is the lowest oxidised form that was found, which may lie further steps beyond the last saddle."], "members": [{"member": "SiH₂(SiH₃)–SiH₃", "ωB97M-V": 123.3, "PBE0-D3(BJ)": 107.2, "r²SCAN-D4": 78.3, "LC-ωPBE-D3(BJ)": 144.3, "ωB97M-V in C-PCM": 133.5}, {"member": "Si(SiH₃)(OH)₂–SiH₃", "ωB97M-V": 87.9, "PBE0-D3(BJ)": 74.3, "r²SCAN-D4": 54.5, "LC-ωPBE-D3(BJ)": 110.4, "ωB97M-V in C-PCM": 91.5}], "agreement": {"margin": 4.0, "all methods": {"on_each_member's_sign": {"agree": 2, "disagree": 0}, "on_each_pair's_order": {"agree": 1, "disagree": 0}}, "PBE0-D3(BJ) against ωB97M-V": {"on_each_member's_sign": {"agree": 2, "disagree": 0}, "on_each_pair's_order": {"agree": 1, "disagree": 0}, "mean_difference": -14.9, "mean_absolute_difference_as_percent_of_the_mean_size": 14.1, "mean_absolute_difference_in_changes_between_members_as_percent_of_their_mean_size": 7.1}, "r²SCAN-D4 against ωB97M-V": {"on_each_member's_sign": {"agree": 2, "disagree": 0}, "on_each_pair's_order": {"agree": 1, "disagree": 0}, "mean_difference": -39.2, "mean_absolute_difference_as_percent_of_the_mean_size": 37.1, "mean_absolute_difference_in_changes_between_members_as_percent_of_their_mean_size": 32.8}, "LC-ωPBE-D3(BJ) against ωB97M-V": {"on_each_member's_sign": {"agree": 2, "disagree": 0}, "on_each_pair's_order": {"agree": 1, "disagree": 0}, "mean_difference": 21.8, "mean_absolute_difference_as_percent_of_the_mean_size": 20.6, "mean_absolute_difference_in_changes_between_members_as_percent_of_their_mean_size": 4.2}, "ωB97M-V in C-PCM against ωB97M-V": {"on_each_member's_sign": {"agree": 2, "disagree": 0}, "on_each_pair's_order": {"agree": 1, "disagree": 0}, "mean_difference": 6.9, "mean_absolute_difference_as_percent_of_the_mean_size": 6.5, "mean_absolute_difference_in_changes_between_members_as_percent_of_their_mean_size": 18.6}}}, {"quantity": "the free energy of the whole reaction with the neutral reagent, between separate molecules with no explicit water at 25 °C, in kJ/mol", "methods_and_checks": ["Each cluster is a free molecule, whose name gives the bond that breaks after a dash, or as atoms 1 and 2 of its SMILES, and one step's rate isn't a film's etch rate. The functionals' values are def2-TZVPD single points by PySCF 2.15.1, in SMD water unless another continuum is named, on B3LYP-D4's structures, which a learned potential proposed, and with B3LYP-D4's vibrations. Any CCSD(T) is Psi4 1.11's DLPNO, with MP2's correction to the basis limit and ωB97M-V's solvation. The separate reactants are the cluster alone, and the etchant with its waters, each at 1 mol/L but for water, which is pure.", "Against eight measured equilibria, ωB97M-V's net reactions are 28 kJ/mol (109%) too favourable for the four in which HF replaces a borate's OH, and 6 (47%) off on average for the rest."], "members": [{"member": "SiH₂(SiH₃)–SiH₃", "ωB97M-V": -490.0, "PBE0-D3(BJ)": -463.2, "r²SCAN-D4": -476.5, "LC-ωPBE-D3(BJ)": -479.0, "CCSD(T)": -498.5, "ωB97M-V in C-PCM": -492.0}, {"member": "Si(SiH₃)(OH)₂–SiH₃", "ωB97M-V": -546.1, "PBE0-D3(BJ)": -519.1, "r²SCAN-D4": -534.9, "LC-ωPBE-D3(BJ)": -534.3, "CCSD(T)": -556.0, "ωB97M-V in C-PCM": -548.6}], "agreement": {"margin": 4.0, "all methods": {"on_each_member's_sign": {"agree": 2, "disagree": 0}, "on_each_pair's_order": {"agree": 1, "disagree": 0}}, "PBE0-D3(BJ) against ωB97M-V": {"on_each_member's_sign": {"agree": 2, "disagree": 0}, "on_each_pair's_order": {"agree": 1, "disagree": 0}, "mean_difference": 26.9, "mean_absolute_difference_as_percent_of_the_mean_size": 5.2, "mean_absolute_difference_in_changes_between_members_as_percent_of_their_mean_size": 0.4}, "r²SCAN-D4 against ωB97M-V": {"on_each_member's_sign": {"agree": 2, "disagree": 0}, "on_each_pair's_order": {"agree": 1, "disagree": 0}, "mean_difference": 12.4, "mean_absolute_difference_as_percent_of_the_mean_size": 2.4, "mean_absolute_difference_in_changes_between_members_as_percent_of_their_mean_size": 4.1}, "LC-ωPBE-D3(BJ) against ωB97M-V": {"on_each_member's_sign": {"agree": 2, "disagree": 0}, "on_each_pair's_order": {"agree": 1, "disagree": 0}, "mean_difference": 11.4, "mean_absolute_difference_as_percent_of_the_mean_size": 2.2, "mean_absolute_difference_in_changes_between_members_as_percent_of_their_mean_size": 1.4}, "CCSD(T) against ωB97M-V": {"on_each_member's_sign": {"agree": 2, "disagree": 0}, "on_each_pair's_order": {"agree": 1, "disagree": 0}, "mean_difference": -9.2, "mean_absolute_difference_as_percent_of_the_mean_size": 1.8, "mean_absolute_difference_in_changes_between_members_as_percent_of_their_mean_size": 2.5}, "ωB97M-V in C-PCM against ωB97M-V": {"on_each_member's_sign": {"agree": 2, "disagree": 0}, "on_each_pair's_order": {"agree": 1, "disagree": 0}, "mean_difference": -2.25, "mean_absolute_difference_as_percent_of_the_mean_size": 0.4, "mean_absolute_difference_in_changes_between_members_as_percent_of_their_mean_size": 0.9}}}]}